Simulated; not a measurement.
{"formula": "CsRb2AsS4", "space_group": "I-42m", "property": "effective masses", "method": {"name": "r²SCAN+rVV10 without spin–orbit coupling or phonons, as the bare bands' conductivity masses, averaged over each edge's carriers at 300 K", "program": "The DFT code and BoltzTraP2 26.3.1", "known_error": "We have no test on bands as narrow as its holes', whose masses depend strongly on the functional, and whose real carriers often hop as small polarons, while in our tests the electrons' masses of 12 semiconductors were 8% off HSE06's."}, "notes": ["A carrier's mass is the harmonic mean over directions.", "The distance to the next band is the least at one k-point, among the states within 0.1 eV of the edge.", "Coordinates of k are in the reciprocal axes of the conventional cell.", "The remaining notes are on the crystal's structure and ground state.", "The gap in r²SCAN+rVV10 is typically 20 to 30% too narrow, by our tests."], "structure": {"cell": {"a": 8.118, "c": 8.582}, "sites": [["Cs", "2a", 0, 0, 0], ["Rb", "4d", 0, 0.5, 0.25], ["As", "2b", 0, 0, 0.5], ["S", "8i", 0.1579, 0.1579, 0.3604]], "relaxed_in": "r²SCAN+rVV10", "starting_structure": "a calculated one from the Alexandria database"}, "values": {"electron_mass_mₑ": 0.99, "electron_masses_by_direction_mₑ": {"in the ab plane": 1.0, "along c": 0.94}, "electron_density_of_states_mass_mₑ": 0.94, "effective_density_of_conduction_states_at_300_K_per_cm3": 2.3e+19, "conduction_bottom_at": "zone-boundary point k = (0, 0, 1)", "distance_to_the_next_conduction_band_eV": 2.02, "hole_mass_mₑ": 3.2, "hole_masses_by_direction_mₑ": {"in the ab plane": 2.2, "along c": 36}, "hole_density_of_states_mass_mₑ": 7.0, "effective_density_of_valence_states_at_300_K_per_cm3": 4.7e+20, "valence_top_at": "zone-boundary point k = (0.5, 0.5, 0)", "distance_to_the_next_valence_band_eV": 0.0}, "ground_state": {"method": "r²SCAN+rVV10", "program": "dft", "energy_above_hull_meV_per_atom": 97, "magnetic_order": "none"}, "run_times": {"this_property": ["r²SCAN+rVV10 single point with band energies (8 atoms, 32 k-points, bands at 27 k-points): 9 s on 4 vCPUs (Intel Xeon).", "r²SCAN+rVV10 single point with band energies, 4 runs (8 atoms, 32 k-points): from 13 s (bands at 169 k-points) to 28 s (bands at 163 k-points) on 16 vCPUs (Intel Xeon), summing to 81 s.", "BoltzTraP2, band interpolation and Boltzmann transport (8 atoms, 5 bands, 319 irreducible k-points): 5 s on 4 vCPUs (AMD EPYC).", "Together these used 23 vCPU-minutes."]}}